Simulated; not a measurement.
{"material": "amorphous Fe₅₇B₂₅Nb₁₈", "nominal_atomic_percent": {"B": 25.0, "Fe": 57.0, "Nb": 18.0}, "how_its_cells_were_made": "The learned potential PET-OMat-S 1.0 cooled 4 melts of about 100 atoms (starting temperature 2700 to 3700 K) at 75 to 100 K/ps, with its pressure corrected to DFT's, to 45% of their starting temperature, and then to 300 K in a few ps. VASP, in r²SCAN at one k-point, with collinear spin from a ferromagnetic start, then relaxed each glass's atoms and volume at 0 K. So fast a quench leaves more disorder than a real glass has, and the composition may really crystallise or unmix.", "cell": "Number 4 of 4. One cell's values scatter about the glass's.", "atoms_in_the_cell": {"B": 26, "Fe": 58, "Nb": 18}, "structure": {"method": "A learned potential's quench, relaxed in r²SCAN by VASP.", "cubic_cell_side_angstrom": 10.49, "positions_angstrom": {"B": [[5.1, 1.86, 1.99], [9.16, 0.95, 5.69], [7.61, 0.03, 2.35], [9.28, 8.56, 8.34], [4.02, 10.13, 10.22], [7.53, 6.1, 9.32], [6.94, 5.37, 6.56], [8.41, 0.95, 9.69], [6.37, 9.55, 7.34], [2.55, 8.43, 2.29], [3.59, 10.17, 6.45], [8.12, 7.12, 1.91], [10.35, 4.17, 8.02], [2.68, 7.2, 8.59], [10.04, 3.81, 4.9], [1.83, 8.15, 3.96], [2.79, 2.77, 4.46], [6.64, 4.7, 9.86], [5.8, 1.78, 5.97], [6.34, 4.34, 3.49], [4.71, 9.08, 7.25], [0.88, 6.4, 5.76], [5.16, 8.84, 3.93], [4.25, 7.41, 7.83], [0.4, 5.3, 4.51], [3.75, 3.91, 5.51]], "Fe": [[3.83, 1.75, 0.19], [7.54, 6.36, 4.77], [5.31, 5.15, 5.12], [1.42, 2.08, 8.06], [5.37, 3.55, 6.93], [1.18, 3.63, 3.35], [7.7, 9.71, 8.86], [9.95, 0.17, 7.63], [5.05, 2.6, 4.18], [0.89, 1.56, 5.29], [9.98, 6.59, 1.04], [4.56, 8.91, 1.78], [2.6, 5.75, 4.89], [0.75, 9.44, 2.81], [3.01, 8.26, 0.04], [0.3, 4.35, 10.0], [0.86, 1.28, 2.78], [8.37, 7.79, 10.2], [3.53, 1.84, 6.15], [1.64, 6.25, 10.26], [7.86, 2.88, 10.34], [1.35, 2.21, 0.47], [9.95, 3.38, 1.48], [5.66, 3.07, 9.24], [5.76, 5.68, 8.18], [9.88, 9.94, 9.94], [9.22, 10.41, 3.72], [2.67, 0.03, 1.46], [0.47, 9.69, 5.18], [8.19, 5.15, 0.68], [3.82, 6.47, 1.45], [5.62, 0.21, 2.99], [7.75, 7.2, 7.61], [3.16, 2.26, 2.46], [1.31, 5.87, 7.84], [9.48, 2.22, 3.87], [2.53, 4.27, 1.05], [3.93, 5.92, 9.64], [7.26, 8.81, 3.66], [9.26, 0.99, 1.19], [10.39, 7.89, 6.77], [6.2, 6.52, 0.41], [3.66, 5.57, 7.0], [9.66, 2.72, 6.73], [9.11, 9.05, 1.72], [9.89, 2.27, 9.21], [9.69, 6.28, 8.92], [3.84, 4.66, 3.24], [0.91, 8.35, 8.81], [6.84, 8.8, 1.27], [3.15, 9.21, 8.45], [1.83, 0.23, 9.66], [0.84, 8.55, 0.75], [1.76, 0.02, 7.06], [5.44, 10.27, 5.59], [7.25, 0.91, 4.6], [8.09, 4.23, 8.27], [3.73, 7.4, 3.73]], "Nb": [[5.33, 3.99, 1.2], [8.27, 9.26, 6.04], [9.84, 7.56, 4.03], [8.92, 5.01, 3.18], [4.71, 0.8, 8.21], [9.37, 5.52, 6.29], [5.68, 7.53, 5.95], [7.48, 1.43, 7.52], [7.55, 3.46, 5.32], [3.2, 3.65, 8.91], [5.58, 8.46, 9.39], [5.97, 6.62, 2.88], [1.5, 3.89, 6.22], [1.45, 6.24, 2.56], [6.28, 0.72, 0.28], [7.37, 2.48, 2.46], [3.08, 10.17, 4.13], [2.52, 8.01, 6.27]]}}, "density": {"method": "The volume that VASP's r²SCAN gave after the learned potential's quench.", "known_error": "Against 31 measured amorphous metals it was 3% high on average, and its root-mean-square error in a change was 9%.", "g_per_cm3": 7.47}}